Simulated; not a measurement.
{"formula": "BaAlSn3", "space_group": "Cmcm", "property": "plasma frequency and Fermi velocity", "method": {"name": "r²SCAN", "program": "The DFT code and BoltzTraP2 26.3.1", "known_error": "In our tests on 28 metals, its plasma frequencies missed the measured ones by 13% in the median and were mostly too high, most of all in the magnets Fe and FeSn, at 1.7 and 2.6 times the measured."}, "notes": ["BoltzTraP2 interpolated the bands from 5824 irreducible k-points. The sums over the Fermi surface are at 300 K, without spin–orbit coupling. The plasma frequency is Drude's, unscreened. All electrons are taken to have one mean free path λ, which isn't calculated. Correlations that make electrons heavier are left out.", "The remaining notes are on the crystal's structure and ground state.", "r²SCAN puts grey tin, the reference for Sn, about 0.1 eV per atom too far below white tin, the metal (against the real difference in Mehl et al., arXiv:2010.07168). So a metal's formation energy can be about 0.1 eV too high for each Sn atom, as our fit to measured intermetallics also finds, with a wide scatter. That changes its energy above the hull only where elemental Sn is a competing phase."], "values": {"plasma_frequency_eV": 4.95, "rms_fermi_velocity_1e5_m_per_s": 9.01, "resistivity_times_mean_free_path_1e-16_ohm_m2": 19.7, "lowest_plasma_frequency_eV": 1.57, "highest_plasma_frequency_eV": 5.97, "resistivity_times_mean_free_path_along_best_axis_1e-16_ohm_m2": 13.7, "resistivity_times_mean_free_path_along_worst_axis_1e-16_ohm_m2": 135}, "structure": {"cell": {"a": 7.556, "b": 10.505, "c": 7.506}, "sites": [["Ba", "4c", 0, 0.2358, 0.25], ["Al", "4c", 0, 0.6177, 0.25], ["Sn", "4c", 0, 0.8797, 0.25], ["Sn", "8e", 0.2724, 0, 0]], "relaxed_in": "r²SCAN", "starting_structure": "a calculated one from the Alexandria database"}, "ground_state": {"method": "r²SCAN", "program": "dft", "energy_above_hull_meV_per_atom": 42, "magnetic_order": "none"}, "notes_on_the_results": {"notes": ["The plasma frequency is 5.97 eV along a, 5.94 along c and 1.57 along b, with a root mean square of 4.95. On their own k-mesh, these sums have 0.34 states per eV and atom at the Fermi level.", "The resistivity times λ is 13.7 × 10⁻¹⁶ Ω m² along a, 13.9 along c and 135 along b, with a harmonic mean of 19.7."]}, "run_times": {"this_property": ["r²SCAN single point with band energies, 13 runs (10 atoms, 144 k-points): from 9 s (bands at 58 k-points) to 78 s (bands at 1,942 k-points) on 16 vCPUs (AMD EPYC), summing to 7.8 min.", "BoltzTraP2, band interpolation and Boltzmann transport, 5 runs (10 atoms, 6 bands): from 8 s (58 irreducible k-points) to 37 s (2,191 irreducible k-points) on 4 vCPUs (AMD EPYC), summing to 78 s.", "BoltzTraP2, band interpolation and Boltzmann transport (10 atoms, 6 bands, 5,824 irreducible k-points): 1.9 min on 32 vCPUs (Intel Xeon).", "Together these used 3.1 vCPU-hours."]}}